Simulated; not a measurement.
{"formula": "Rb2USnSe4", "space_group": "P2/m", "property": "magnetic ground state among collinear orders", "method": {"name": "r²SCAN+rVV10", "program": "dft", "known_error": "On compounds of Ce, Yb and the actinides in our tests, it told rightly whether a magnet has a net moment or is an antiferromagnet in 29 of 41, and gave moments to 30 of 43 that have no magnetic order. Its competing phases and elements may have used any of our builds. Put on one zero, their energies agreed within 0.13 meV per atom in nine of ten, but about one magnetic run in fifty ended in another state."}, "notes": ["The moments are spins alone, and a site's is that within a sphere whose radius is about 0.4 of its atom's shortest bond.", "A label such as Se1 counts that element's sites, in the structure's order.", "The values with spin–orbit coupling rest on a further run, with no atom moved and the spins started along c. All the others leave it out. A small change in an actinide's spin doesn't show that the coupling matters little.", "A partly filled 5f shell has several states in r²SCAN, and a calculation can end in one that is up to 0.1 eV per atom above the lowest, with another gap and another ranking of the magnetic orders.", "The moments on uranium are the spins alone, without the orbital moment, which opposes the spin and is usually as large or larger. The real moments on uranium, and their order, may be quite different, or they may vanish.", "r²SCAN puts the filled 5f levels of uranium too high and the empty ones too low, so the real gap may be much wider than r²SCAN's.", "With spin–orbit coupling a gap in r²SCAN+rVV10 is usually too narrow, so it needn't be nearer the real one than the gap without."], "caution": "Some of these results are doubtful; see the notes after them.", "values": {"magnetic_order": "antiferromagnetic", "kind_of_order_is_decided_in_this_method": true, "net_moment_μB_per_formula_unit": 0.0, "site_moments_μB": {"U": [2.02, -2.02], "Se1": [0.04, -0.04], "Se2": [0.05, -0.05]}, "with_spin_orbit": {"sizes_of_spin_moments_μB": {"U": 1.9}}, "without_it_on_the_same_k_points": {"sizes_of_spin_moments_μB": {"U": 2.02}}, "list_of_orders": [{"order": "the ground state's order (spins opposed in none of the U–U pairs at 4.31 Å, all at 7.55 Å and none at 8.13 Å)", "energy_meV_per_magnetic_atom": -1.9}, {"order": "spins opposed in none of the U–U pairs at 4.31 Å, all at 7.55 Å and all at 8.13 Å", "energy_meV_per_magnetic_atom": -1.8}, {"order": "spins opposed in none of the U–U pairs at 4.31 Å, none at 7.55 Å and all at 8.13 Å", "energy_meV_per_magnetic_atom": -0.1}, {"order": "parallel spins", "energy_meV_per_magnetic_atom": 0}, {"order": "spins opposed in all of the U–U pairs at 4.31 Å, all at 7.55 Å and none at 8.13 Å", "energy_meV_per_magnetic_atom": 7.7}]}, "structure": {"cell": {"a": 7.55, "b": 4.314, "c": 8.129, "beta": 107.24}, "sites": [["Rb", "1a", 0, 0, 0], ["Rb", "1e", 0.5, 0.5, 0], ["U", "1f", 0, 0.5, 0.5], ["Sn", "1g", 0.5, 0, 0.5], ["Se", "2m", 0.2213, 0, 0.6972], ["Se", "2n", 0.2473, 0.5, 0.3022]], "relaxed_in": "r²SCAN+rVV10", "starting_structure": "a calculated one from the Alexandria database"}, "ground_state": {"method": "r²SCAN+rVV10", "program": "dft", "energy_above_hull_meV_per_atom": 0}, "notes_on_the_results": {"notes": ["By their coarse meshes of k-points, the list's energies can be several meV off.", "Spins are parallel out to 4.31 Å, and opposed in all of the U–U pairs at 7.55 Å and in none at 8.13 Å. The spins form alternating (100) layers, 7.2 Å apart.", "This is the lowest state found from ten collinear starts. The list's distances and energies, per U, are from rougher runs with fewer k-points, on the structure relaxed from parallel spins. With the full k-points, and relaxed only where that promised a gain, this state lies 1.9 meV per U below parallel spins. Relaxing this order promised next to no gain, so its structure is the one to which the parallel start relaxed. The list leaves out further states, from +3.2 up."]}}